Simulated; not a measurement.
{"formula": "Nb3CoC", "space_group": "Cmcm", "property": "altermagnetism and spin splitting", "method": {"name": "r²SCAN", "program": "dft", "known_error": "Its classing of a given order agreed with a second analysis for all 137 antiferromagnets in our tests, so it is as sure as the calculated order and structure."}, "notes": ["The remaining notes are on the crystal's structure and ground state.", "r²SCAN puts the magnetic metals Cr, Fe and Co too low in energy beside many of their compounds, so one that has been made can seem unstable, most of all where that element is among its competing phases.", "r²SCAN can give a metal moments that are too large, or that the real one lacks, and can choose the wrong order."], "values": {"is_altermagnet": false, "largest_spin_moment_within_a_sphere_μB": 1.35}, "structure": {"cell": {"a": 3.158, "b": 10.682, "c": 8.435}, "sites": [["Nb", "4c", 0, 0.0596, 0.25], ["Nb", "8f", 0, 0.3662, 0.0568], ["Co", "4c", 0, 0.7459, 0.25], ["C", "4a", 0, 0, 0]], "relaxed_in": "r²SCAN", "starting_structure": "a calculated one from the Alexandria database"}, "ground_state": {"method": "r²SCAN", "program": "dft", "energy_above_hull_meV_per_atom": 49, "magnetic_order": "antiferromagnetic"}, "notes_on_the_results": {"notes": ["In the calculated order, spins are parallel out to 4.50 Å, and opposed in all of the Co–Co pairs at 5.57 Å and in none at 6.32 Å. The real crystal's pattern can be another.", "It isn't an altermagnet, since a translation takes one spin's atoms to the other's, which makes the two spins' bands the same at every k-point. None of the orders that were searched is one."]}}